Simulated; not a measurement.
{"material": "amorphous Ge₄₂S₃₃Se₂₅", "family": "selector and phase-change alloys", "design": {"base": "Ge", "second": "Se", "second_percent": 25, "third": "S", "third_percent": 33, "fourth": null, "fourth_percent": 0}, "nominal_atomic_percent": {"Ge": 42.0, "S": 33.0, "Se": 25.0}, "method": "One cell of this glass, which learned potentials quenched from the melt and DFT then relaxed. One cell's values scatter about the glass's. The melts were cooled under a load, which was chosen to bring six trial glasses near their measured densities. So fast a quench leaves more disorder than a real glass has, and the composition may really crystallise or unmix. VASP then calculated the cells in r²SCAN+rVV10 at one k-point, without spin. A cell counts as relaxed if no force is over 0.15 eV/Å. A learned potential proposes how the ions follow a strain or a field, and directions in which it slides are pinned. That can leave one cell's modulus a fifth too high. The moduli are Voigt's averages, an upper bound. Neighbours are counted within 0.4 Å of the sum of their covalent radii but not across four-membered rings, and their means are over the atoms. The mean bond length averages each kind of bond's median. The formation energy is from the elements' crystals and molecules, whose runs had their own cutoff and k-meshes, with no correction. The electrons' responses are plain r²SCAN's. The spectrum is of independent electrons on a finer mesh, with the empty bands raised by HSE06's shift. Tauc's line is fitted where α is 100,000 to 400,000 per cm. The index is at 1550 nm, from that spectrum alone. The index leaves out the defects' absorption, below the Tauc gap or under 0.25 eV in r²SCAN. A nearly gapless cell's index can be a fifth from the others'.", "check_against_measurements": {"summary": "Against measurements on chalcogenide films and glasses, this method's mean error, and its root-mean-square error in a change, were: density 3% low and 4% (32 cases, and 1 with no value); Young's modulus 14% low and 20% (32 cases); index 7% high and 11% (18 cases); dielectric constant κ 4% high and 24% (8 cases, and 2 with no value); Tauc gap 22% low and 29% (27 cases). Over amorphous materials of all sorts, they were 1% high and 2% for 50 bond lengths, and 1% high and 13% for 53 coordination numbers. Between like materials the Tauc gap did no better than predicting no change. There were too few cases to judge dielectric constant κ. No formation energy or thermal conductivity was compared.", "properties": {"density": {"bar": "met", "least_change_taken_as_resolved": "10%"}, "Young's modulus": {"bar": "missed, with an error in a change of 20%, against a bar of 13% and 44% for predicting no change", "least_change_taken_as_resolved": "22%"}, "refractive index": {"bar": "missed, with an error in a change of 11%, against a bar of 3.5% and 22% for predicting no change", "least_change_taken_as_resolved": "13%"}, "mean bond length": {"bar": "missed, with an error in a change of 2.7% among films, against a bar of 2% and 22% for predicting no change", "least_change_taken_as_resolved": "4%"}, "mean coordination number": {"bar": "missed, with an error in a change of 13% (15% among films), against a bar of 10% and 69% for predicting no change", "least_change_taken_as_resolved": "17%"}}, "failed": {"Tauc gap, between like materials": "an error in a change of 29%, against a bar of 9% and 24% for predicting no change"}}, "atoms_in_the_cell": {"Ge": 42, "S": 33, "Se": 25}, "density_g_per_cm3": 3.834, "youngs_modulus_gpa": 26.002, "mean_coordination": 2.8, "mean_bond_length_angstrom": 2.348, "formation_energy_ev_per_atom": -0.208, "bulk_modulus_gpa": 19.109, "shear_modulus_gpa": 10.211, "failures": [], "structure_from_the_learned_potential": {"cubic_cell_side_angstrom": 13.827, "positions_angstrom": {"Ge": [[10.05, 0.423, 5.145], [1.842, 5.279, 0.956], [2.742, 3.793, 5.714], [7.741, 3.32, 7.659], [0.62, 2.644, 6.763], [3.225, 6.053, 8.336], [5.121, 4.578, 1.02], [12.746, 3.648, 1.22], [8.351, 7.141, 8.343], [9.803, 8.772, 2.903], [11.339, 7.48, 6.323], [11.774, 1.356, 1.752], [4.483, 2.231, 13.688], [6.572, 13.02, 13.738], [6.975, 0.048, 7.09], [6.588, 7.92, 1.939], [10.354, 7.158, 11.32], [3.551, 10.656, 11.622], [5.319, 7.988, 9.841], [8.169, 9.3, 5.47], [13.501, 0.394, 4.539], [2.902, 12.71, 1.1], [13.56, 6.238, 10.921], [0.332, 9.143, 4.825], [0.193, 2.038, 10.708], [5.62, 1.785, 5.341], [7.487, 4.663, 11.662], [5.392, 4.6, 8.238], [12.732, 13.385, 12.458], [6.078, 5.246, 4.803], [10.19, 0.326, 8.987], [4.227, 5.738, 11.416], [6.408, 0.769, 2.582], [7.666, 13.488, 10.591], [12.26, 13.151, 9.992], [12.753, 9.891, 11.379], [12.559, 4.662, 12.654], [3.791, 9.074, 2.724], [12.861, 6.829, 2.4], [2.128, 11.522, 4.294], [1.088, 5.06, 9.138], [4.854, 12.126, 9.152]], "S": [[2.779, 11.924, 9.795], [1.947, 3.113, 9.905], [9.402, 7.314, 4.546], [6.327, 7.744, 7.74], [3.627, 6.003, 2.003], [5.586, 0.215, 10.138], [13.03, 2.505, 4.946], [10.015, 1.599, 3.199], [8.132, 13.134, 5.202], [3.982, 11.566, 3.017], [12.334, 9.545, 5.977], [8.554, 8.439, 1.082], [5.363, 12.162, 7.003], [0.418, 10.659, 3.15], [0.955, 3.622, 2.144], [5.865, 8.569, 3.908], [6.969, 12.424, 1.957], [8.049, 12.154, 12.331], [5.475, 3.908, 10.509], [13.802, 0.582, 9.032], [5.941, 5.893, 13.056], [12.103, 3.118, 11.015], [13.517, 0.102, 2.326], [0.36, 6.899, 0.61], [11.5, 5.056, 2.463], [13.497, 4.62, 7.491], [0.652, 0.981, 12.628], [4.43, 12.587, 13.106], [11.717, 6.604, 9.682], [8.164, 7.001, 10.67], [0.52, 8.313, 11.385], [9.306, 10.626, 3.912], [7.467, 3.246, 5.313]], "Se": [[2.348, 4.402, 12.697], [11.845, 12.756, 5.432], [1.82, 13.642, 5.362], [6.999, 1.557, 0.105], [9.019, 1.587, 10.653], [10.241, 1.872, 7.135], [10.82, 0.243, 13.709], [5.867, 10.37, 10.48], [7.013, 5.431, 2.333], [10.441, 5.682, 13.146], [3.142, 6.163, 5.971], [2.346, 9.826, 5.917], [10.519, 9.394, 12.032], [13.66, 11.288, 13.09], [3.843, 0.998, 1.985], [9.823, 8.907, 7.819], [12.719, 10.973, 9.246], [11.895, 8.892, 1.851], [9.348, 5.189, 7.554], [8.606, 12.336, 8.693], [5.023, 8.922, 0.532], [3.126, 8.342, 8.9], [4.427, 3.488, 3.929], [4.197, 2.594, 7.394], [0.371, 6.809, 4.337]]}}, "structure_relaxed_by_dft": {"cubic_cell_side_angstrom": 13.811, "positions_angstrom": {"Ge": [[10.068, 0.368, 5.183], [1.856, 5.199, 1.032], [2.736, 3.822, 5.616], [7.675, 3.37, 7.729], [0.625, 2.677, 6.774], [3.194, 6.073, 8.264], [5.183, 4.581, 0.986], [12.687, 3.622, 1.232], [8.319, 7.126, 8.272], [9.785, 8.814, 2.775], [11.289, 7.46, 6.269], [11.749, 1.321, 1.785], [4.488, 2.284, 13.584], [6.572, 13.036, 13.731], [6.925, 0.002, 7.094], [6.58, 7.925, 1.923], [10.308, 7.113, 11.265], [3.591, 10.597, 11.697], [5.301, 7.944, 9.75], [8.184, 9.546, 5.333], [13.495, 0.397, 4.572], [2.903, 12.696, 1.081], [13.549, 6.239, 10.898], [0.355, 9.135, 4.832], [0.206, 2.033, 10.689], [5.595, 1.723, 5.348], [7.426, 4.636, 11.636], [5.352, 4.632, 8.251], [12.685, 13.357, 12.451], [6.134, 5.192, 4.806], [10.197, 0.31, 8.986], [4.126, 5.817, 11.455], [6.359, 0.845, 2.55], [7.68, 13.436, 10.605], [12.251, 13.123, 9.98], [12.712, 9.855, 11.386], [12.574, 4.662, 12.643], [3.787, 9.102, 2.796], [12.844, 6.818, 2.381], [2.138, 11.55, 4.321], [1.085, 5.061, 9.118], [4.862, 12.041, 9.195]], "S": [[2.785, 11.806, 9.839], [1.971, 3.119, 9.904], [9.279, 7.445, 4.46], [6.31, 7.766, 7.633], [3.657, 5.94, 2.06], [5.589, 0.181, 10.151], [12.986, 2.5, 4.969], [9.979, 1.529, 3.217], [8.143, 13.073, 5.226], [3.999, 11.61, 3.052], [12.391, 9.497, 6.076], [8.503, 8.482, 0.971], [5.373, 12.028, 7.049], [0.409, 10.692, 3.185], [0.902, 3.578, 2.215], [5.9, 8.6, 3.915], [6.899, 12.456, 1.985], [8.047, 12.098, 12.354], [5.374, 3.974, 10.518], [0.023, 0.553, 9.032], [5.946, 5.958, 13.017], [12.115, 3.146, 10.935], [13.51, 0.086, 2.353], [0.407, 6.842, 0.614], [11.464, 5.061, 2.486], [13.429, 4.631, 7.494], [0.602, 0.992, 12.651], [4.435, 12.634, 13.056], [11.724, 6.642, 9.638], [8.113, 6.969, 10.615], [0.525, 8.312, 11.386], [9.382, 10.735, 3.708], [7.452, 3.174, 5.379]], "Se": [[2.401, 4.237, 12.801], [11.871, 12.688, 5.444], [1.871, 13.694, 5.35], [7.077, 1.567, 0.107], [9.04, 1.548, 10.689], [10.256, 1.838, 7.137], [10.785, 0.18, 13.747], [5.885, 10.29, 10.529], [7.067, 5.455, 2.314], [10.404, 5.627, 13.087], [3.184, 6.205, 5.899], [2.366, 9.847, 5.944], [10.483, 9.345, 12.026], [13.615, 11.263, 13.091], [3.786, 1.069, 1.899], [9.818, 8.874, 7.807], [12.657, 10.924, 9.245], [11.923, 8.892, 1.81], [9.321, 5.186, 7.46], [8.629, 12.283, 8.728], [4.962, 8.908, 0.55], [3.085, 8.357, 8.891], [4.487, 3.442, 3.882], [4.171, 2.614, 7.346], [0.391, 6.803, 4.309]]}}, "run_times": ["melt and quench on a learned NEP in LAMMPS, and an anneal on PET-MAD-S 1.6, 6 runs (100 atoms): 1,003 to 1,053 s each on 4 vCPUs (AMD EPYC).", "r²SCAN+rVV10 relaxation in VASP, 6 runs (100 atoms): 358 to 1,402 s each on 16 vCPUs (AMD EPYC, Intel Xeon).", "r²SCAN response to a field in VASP, 4 runs (100 atoms): 1,634 to 1,824 s each on 16 vCPUs (AMD EPYC, Intel Xeon).", "r²SCAN+rVV10 force constants in VASP, 4 runs (100 atoms): 548 to 785 s each on 16 vCPUs (AMD EPYC, Intel Xeon).", "r²SCAN+rVV10 elastic constants in VASP, 6 runs (100 atoms): 738 to 1,581 s each on 16 vCPUs (AMD EPYC, Intel Xeon).", "HSE06 levels in VASP, 4 runs (100 atoms): 143 to 190 s each on 16 vCPUs (AMD EPYC, Intel Xeon).", "r²SCAN optical spectrum in VASP, 4 runs (100 atoms): 262 to 578 s each on 16 vCPUs (AMD EPYC, Intel Xeon)."]}